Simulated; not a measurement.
{"formula": "InCrCl6", "space_group": "C2", "property": "lattice thermal conductivity", "of": {"temperature_K": 600}, "method": {"name": "the phonons' Boltzmann equation with three-phonon, four-phonon and isotope scattering but none by spins, and wave-like tunnelling between branches, on forces from r²SCAN+U+rVV10", "program": "The DFT code, phono3py 4.13 and FourPhonon 1.3, with our own scripts for the force constants", "known_error": "In our test of r²SCAN+rVV10 near 300 K on 14 crystals of layers or chains, and none of molecules, it was typically a factor of 1.4 from the measured value, and mostly too high. None of those was a metal or a magnet, or held hydrogen."}, "notes": ["The crystal is taken as perfectly ordered, and any mixing of its elements on one kind of site, as in a solid solution, would usually lower the conductivity, and greatly if their masses differ widely.", "The conductivity is a mean over directions, for the perfect lattice as it is at 0 K, whether or not that survives to this temperature.", "The force constants were fitted to the forces in 86 randomly displaced supercells, with Born charges found by perturbation theory with PBEsol+U, on the crystal as relaxed in that, with a U of 2.8 eV on Cr.", "Across weak bonds the value is the least sure: in three layered crystals, other random supercells moved it by 11 to 24%, and the ratio of the best direction to the worst by up to 37%.", "The strongest bonds set the cubic forces' share, which says little of a loosely held atom.", "The carriers' medians are weighted by the heat that each mode carries, and that of the free path needn't be the product of the other two. These medians follow whichever modes still carry the heat, so more scattering can raise them.", "The carriers' speed along a direction is only its part that way, and the figures that name no direction are of the mean.", "Branches are counted from the lowest at each wavevector.", "The phonons' mesh has 1,210 wavevectors, and a listed mode's share of the heat is that of all its equivalent wavevectors together. The modes nearest Γ also stand for the longer waves that the mesh misses, so their shares, and those of the lowest frequencies, depend on the mesh. The four-phonon rates are sampled at random, so the lifetime and share of a mode that is scattered mostly that way can be far off.", "Tunnelling between branches is in the conductivity, and is left out of the shares of the heat and of the medians.", "An element's sites are numbered in the order in which the structure lists them.", "The heat capacity and the diffusivity too are the vibrations' alone.", "Wavevectors q are in the reciprocal axes of the conventional cell.", "The remaining notes are on the crystal's structure and ground state.", "In our tests on five chlorides and bromides, the gap in r²SCAN with a U was up to 1.5 eV too narrow.", "r²SCAN+U+rVV10 can choose the wrong magnetic order, or give one to a crystal that really has none."], "structure": {"cell": {"a": 6.217, "b": 10.75, "c": 6.172, "beta": 109.23}, "sites": [["In", "2a", 0, 0, 0], ["Cr", "2a", 0, 0.6671, 0], ["Cl", "4c", 0.2234, 0.8236, 0.2393], ["Cl", "4c", 0.2325, 0.663, 0.7657], ["Cl", "4c", 0.2379, 0.5148, 0.2372]], "relaxed_in": "r²SCAN+U+rVV10 (U = 1 eV on Cr)", "starting_structure": "a calculated one from the Open Quantum Materials Database"}, "values": {"conductivity_W_per_m_K": 1.5, "conductivity_by_axis_W_per_m_K": {"a": 2.1, "b": 2.0, "c": 0.67}, "principal_conductivities_W_per_m_K": [0.48, 2.0, 2.1], "isotopically_pure_conductivity_W_per_m_K": 1.5, "conductivity_in_100_nm_grains_W_per_m_K": 1.2, "conductivity_by_axis_within_one_100_nm_grain_W_per_m_K": {"a": 1.7, "b": 1.6, "c": 0.54}, "frequency_below_which_heat_is_carried_in_100_nm_grains_cm-1": {"50%": 43, "90%": 90}, "percent_of_heat_by_the_lowest_three_branches_in_100_nm_grains": 85, "lattice_thermal_diffusivity_mm2_per_s": 0.92, "isochoric_heat_capacity_MJ_per_m3_K": 1.67, "heat_carriers": {"median_free_path_nm": 17, "median_speed_km_per_s": 2.2, "median_lifetime_ps": 6.5, "percent_of_heat_capacity_that_carries_half_the_heat": 1.2}, "heat_carriers_along_the_best_direction": {"median_speed_km_per_s": 2.1, "median_lifetime_ps": 6.5, "percent_of_heat_capacity_that_carries_half_the_heat": 0.72}, "heat_carriers_along_the_worst_direction": {"median_speed_km_per_s": 1.3, "median_lifetime_ps": 9.1, "percent_of_heat_capacity_that_carries_half_the_heat": 0.3}, "frequency_below_which_heat_is_carried_cm-1": {"50%": 39, "90%": 86}, "percent_of_heat_by_frequency_cm-1": {"0 to 20": 13, "20 to 40": 40, "40 to 60": 25, "60 to 80": 10, "80 to 100": 6, "100 to 120": 1, "over 120": 4}, "percent_of_heat_by_branch": {"1": 19, "2": 29, "3": 40, "4": 6, "5": 1, "6": 1, "7 to 24": 5}, "modes_that_carry_the_most_heat": [{"branch": 3, "at": "q = (0, 1/5, 0)", "equivalent_wavevectors": 2, "frequency_cm-1": 26, "speed_km_per_s": 4.1, "lifetime_ps": 27, "percent_of_heat": 2.6}, {"branch": 3, "at": "q = (1/11, 0, 0)", "equivalent_wavevectors": 2, "frequency_cm-1": 20, "speed_km_per_s": 4.0, "lifetime_ps": 37, "percent_of_heat": 2.5}, {"branch": 3, "at": "q = (1/11, 0, −1/11)", "equivalent_wavevectors": 2, "frequency_cm-1": 21, "speed_km_per_s": 3.9, "lifetime_ps": 33, "percent_of_heat": 2.1}, {"branch": 3, "at": "q = (0, 1/5, 1/11)", "equivalent_wavevectors": 4, "frequency_cm-1": 27, "speed_km_per_s": 3.9, "lifetime_ps": 16, "percent_of_heat": 2.0}, {"branch": 3, "at": "q = (1/11, 1/5, 0)", "equivalent_wavevectors": 4, "frequency_cm-1": 32, "speed_km_per_s": 3.9, "lifetime_ps": 15, "percent_of_heat": 1.9}, {"branch": 2, "at": "q = (1/11, 0, 0)", "equivalent_wavevectors": 2, "frequency_cm-1": 11, "speed_km_per_s": 2.4, "lifetime_ps": 72, "percent_of_heat": 1.7}, {"branch": 3, "at": "q = (1/11, 1/5, −1/11)", "equivalent_wavevectors": 4, "frequency_cm-1": 33, "speed_km_per_s": 3.8, "lifetime_ps": 13, "percent_of_heat": 1.6}, {"branch": 2, "at": "q = (0, 1/5, 0)", "equivalent_wavevectors": 2, "frequency_cm-1": 14, "speed_km_per_s": 2.2, "lifetime_ps": 53, "percent_of_heat": 1.4}], "heat_capacity_weighted_anharmonic_linewidth_percent_of_frequency": 3.7, "cubic_forces_at_classical_thermal_displacements_percent_of_harmonic": 26, "four_phonon_percent_of_heat_carrying_phonons_scattering": 19, "tunnelling_percent_of_conductivity": 9}, "ground_state": {"method": "r²SCAN+U+rVV10", "program": "dft", "energy_above_hull_meV_per_atom": 7, "magnetic_order": "antiferromagnetic"}, "notes_on_the_results": {"notes": ["The direction of the lowest principal value lies 1° from the normal to a and b.", "The forces are those of the antiferromagnetic state that was calculated, at 0 K. Its spins then have less symmetry than the crystal, so the fit averages the force constants over their domains, and misses the harmonic forces by 0.7%. Heat that the spins carry is left out, and so is their scattering of phonons. That scattering would lower the lattice's part, above all where the spins are disordered. In our test at 300 K, MnF₂, MnO and MnTe, and NiO and Fe₂O₃ with a U, came out at 0.7 to 1.4 times their measured conductivities, but Cr₂O₃ at 3.4 times.", "The conductivity would be 24% higher without four-phonon scattering, and 3% lower in the relaxation-time approximation.", "Our own correction for the longest sound waves, which phono3py's mesh samples poorly, gives 9% of the conductivity.", "The grains' walls are taken to scatter every phonon. The conductivity in grains includes 0.14 W/(m K) of tunnelling, which was calculated again with the walls' scattering added to the modes' widths. The values by axis within one grain include tunnelling.", "Tunnelling isn't calculated again for the mean values without four-phonon scattering and with one isotope of each element, but is held at 0.14 W/(m K).", "By the fitted force constants, the lowest optical mode at Γ is 83 cm⁻¹, with 56% of its kinetic energy on Cl (24% on Cl3 and 17% on Cl1) and 37% on In; and the lowest mode of the waves that double the cell, at q = (0, 0, 1/2), is 24 cm⁻¹, moving the atoms mostly along b, with 55% of its kinetic energy on Cl (19% on Cl2 and 18% on Cl1), 31% on In and 14% on Cr. Under 40 cm⁻¹ the fit can be off by tens of cm⁻¹, and can hide a weak instability. A mode can be low because its atoms are heavy, so these shares needn't show which atom is held most loosely.", "A separate calculation of its harmonic spectrum, by frozen waves, found no imaginary mode at its own wavevectors."]}, "run_times": {"this_property": ["Drawing of randomly displaced supercells: 2 s on 4 vCPUs (AMD EPYC).", "r²SCAN+U+rVV10 single point, 90 runs (spin-polarised): from 6 s (48 atoms, 2 k-points) to 77 s (80 atoms, 4 k-points) on 16 vCPUs, summing to 29 min.", "PBEsol+U single point (16 atoms, 30 k-points, spin-polarised): 48 s on 4 vCPUs (Intel Xeon).", "PBEsol+U relaxation, 3 runs (16 atoms, spin-polarised): from 8 s (24 k-points, 2 steps) to 47 s (30 k-points, 9 steps) on 16 vCPUs, summing to 68 s.", "PBEsol+U single point with band energies, 2 runs (16 atoms, 108 k-points, spin-polarised): 18 s (bands at 69 k-points) and 29 s (bands at 108 k-points) on 16 vCPUs (AMD EPYC).", "PBEsol+U DFPT permittivity and Born charges with their ground state (16 atoms, 40 k-points, further k-points of its own for the field's response, spin-polarised): 27 s on 16 vCPUs (AMD EPYC).", "phono3py and FourPhonon, phonon Boltzmann transport with three-phonon scattering and randomly sampled four-phonon processes, after a fit of force constants to given forces (8 atoms, 1,210 three-phonon q-points): 8.0 min on 16 vCPUs (Intel Xeon).", "Together these used 11 vCPU-hours."]}}